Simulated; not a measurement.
{"formula": "Cu2SiTe3", "space_group": "Cc", "property": "point defect", "of": {"defect": "interstitial Cu"}, "method": {"name": "r²SCAN+rVV10 supercell at one k-point, searched from several starting structures in PBEsol, corrected for its size, and set against HSE06's band edges", "program": "VASP 6.6.1, with our DFT code for the band edges and the permittivity, and pydefect 0.10.1 for the correction"}, "notes": ["Charges from +3 to −1 were calculated, in a supercell of 48 atoms whose images lie 11.0 Å apart. There, at one mean-value k-point, away from Γ, VASP relaxed twelve defect structures with PBEsol, and then, with r²SCAN+rVV10, the best at each charge that the defect held. A relaxation stops, often at its first step in the second functional, once it is predicted to gain under 4 meV more in the first or 8 meV in the second, and that gain is counted. One that runs out of steps may have up to 50 meV left. The size correction (after Kumagai and Oba) uses a static permittivity of 11.8 to 14.0 by axis, from our DFT code's perturbation theory with r²SCAN. That functional gives this crystal a direct gap of only 0.52 eV, so the permittivity is a rough one, from a coarse k-mesh that avoids the points of high symmetry.", "Each charge's spin was chosen at a k-point that splits degenerate levels, and in PBEsol unless another came close there, so a higher one may be the true one. Only its likeliest places were calculated, so a lower one may have been missed. Only the nearest neighbours are listed, so longer bonds may be left out.", "The remaining notes are on the crystal's structure and ground state.", "The ground state's two gaps alone don't show whether spin–orbit coupling has inverted the bands.", "r²SCAN+rVV10 puts Cu's and Ag's filled d levels too high, so such a compound's gap is typically 0.6 to 1.1 eV too narrow, and can close.", "With spin–orbit coupling a gap in r²SCAN+rVV10 is usually too narrow, unless the bands are inverted, so it needn't be nearer the real one than the gap without."], "caution": "The crystal's structure or ground state is in some doubt; see the notes after the results.", "values": {"host_band_gap_eV": 0.87, "stable_charges": [1, -1], "further_charges_may_be_stable": true, "transition_levels": [{"charges": "+1/-1", "above_valence_band_eV": 0.74, "below_conduction_band_eV": 0.13}], "formation_energy_with_fermi_level_at_valence_band_top_eV": {"+1": 0.76, "0": 1.52, "-1": 2.25}, "formation_energy_with_fermi_level_in_mid_gap_eV": 1.2, "growth_for_these_energies": {"favours_the_defect": "most", "chemical_potentials_from_elements_at_0_K_eV": {"Cu": -0.1}, "in_equilibrium_with": ["the phases into which the crystal would decompose, in its place", "solid Cu₄Si from our own calculations", "solid Si₂Te₃ from our own calculations", "solid Cu₃SiTe₄ from Alexandria"]}, "capture_of_a_carrier": {"charge_before": -1, "captures": "hole", "zero_phonon_line_eV": 0.72, "relaxation_energy_eV": null, "mean_phonon_energy_meV": null, "huang_rhys_factor": null, "classical_barrier_to_nonradiative_capture_eV": null, "emission_peak_if_radiative_eV": null, "emission_width_at_300_K_eV": null}}, "structure": {"cell": {"a": 7.191, "b": 12.532, "c": 7.208, "beta": 108.97}, "sites": [["Cu", "4a", 0, 0.0851, 0], ["Cu", "4a", 0.0127, 0.2534, 0.5045], ["Si", "4a", 0.0219, 0.415, 0.0201], ["Te", "4a", 0.3799, 0.084, 0.1345], ["Te", "4a", 0.3858, 0.2481, 0.6329], ["Te", "4a", 0.391, 0.4151, 0.1265]], "relaxed_in": "r²SCAN+rVV10", "starting_structure": "a calculated one from the Materials Project"}, "ground_state": {"method": "r²SCAN+rVV10", "program": "our DFT code", "energy_above_hull_meV_per_atom": 21, "magnetic_order": "none"}, "notes_on_the_results": {"notes": ["Aligned by the mean electrostatic potential, HSE06's valence-band top lies 0.38 eV below r²SCAN+rVV10's, and its conduction-band bottom 0.09 eV above r²SCAN+rVV10's, whose gap is 0.41 eV with the supercell's settings. These values leave out spin–orbit coupling, which narrows the ground state's gap by 0.15 eV. Unless it is said below, a deep level stays put while those edges move, so its depth changes by that edge's shift.", "The level (+1/−1) takes more than one electron at once, but there the charge 0 lies 0.02 eV higher, so near that a negative U isn't shown.", "At a charge of +1, it has 3 Cu at 2.52 Å, 1 Si at 2.55 Å and 6 Te at 2.92 to 3.03 Å. At a charge of −1, it has 2 Si at 2.34 to 2.39 Å, 2 Cu at 2.49 Å and 3 Te at 2.72 to 2.85 Å.", "These energies put the crystal 21 meV per atom above its competing phases of other formulas, which is within the functional's error, so it is taken as level with them, which narrows the chemical potentials' range or fixes them. From its element at 0 K, whatever else that would form, it costs 0.10 eV less.", "At a charge of −1 the defect can capture a hole from the valence-band top, which frees 0.72 eV. The energy that the atoms then give to phonons is uncertain, since before they move the captured carrier may lie partly in a band, so it isn't given, and nor is what follows from it. Any error in HSE06's gap passes into these energies. This capture is at the level (0/−1), 0.72 eV above the valence-band top and 0.15 eV below the conduction-band bottom. That isn't among the levels above, since the state at a charge of 0 misses being stable by 0.02 eV where it comes nearest. In that state, with one unpaired electron and 62% of the atoms' spin on three Te, one Cu and one Si, it has 2 Si at 2.45 to 2.49 Å, 2 Cu at 2.46 to 2.49 Å and 3 Te at 2.77 to 2.90 Å. Transitions within Cu's own d or f shells weren't calculated.", "Where Cu has a partly filled d or f shell, its levels are less sure, since r²SCAN misplaces such a shell. At a charge of −1, besides the usual starting structures, one of the structures began with this Cu in the void that it takes at a charge of +1, and one in another void that was used for the positive charges. No such starting structure gave a lower state that holds its charge.", "The remaining notes are on the crystal's structure and ground state.", "Only estimates put some other structures of this formula higher, so one may still be lower. They rest on stored DFT results in our DFT code's r²SCAN, shifted by a fit to the scale of our DFT code's r²SCAN+rVV10. Only the shift depends on structures that a learned potential relaxed."], "on_the_method": {"known_error": "This sort of defect wasn't checked systematically, but donors' levels deeper than 0.1 eV were 0.4 eV from measured ones on average, and anion vacancies' 0.6 eV; formation energies were 0.5 eV off for Schottky and Frenkel pairs, nearly all in halides, and a like calculation of neutral oxygen vacancies was 0.8 eV off."}}, "run_times": {"this_property": ["Our DFT code, r²SCAN single point (12 atoms, 36 k-points): 15 s on 4 vCPUs (Intel Xeon 6975P-C).", "Our DFT code, r²SCAN single point (12 atoms, 135 k-points): 18 s on 16 vCPUs (AMD EPYC).", "Our DFT code, r²SCAN single point with band energies (12 atoms, 80 k-points, bands at 146 k-points): 3 s on one H100 GPU.", "Our DFT code, r²SCAN single point with band energies (12 atoms, 80 k-points, bands at 37 k-points): 42 s on 4 vCPUs (Intel Xeon Platinum 8488C).", "Our DFT code, r²SCAN single point with band energies (12 atoms, 80 k-points, bands at 15 k-points): 9 s on 16 vCPUs (AMD EPYC).", "Our DFT code, HSE06 single point with band energies (12 atoms, 60 k-points, bands at 4 k-points): 4.3 min on 16 vCPUs (AMD EPYC).", "Our DFT code, HSE06 single point (12 atoms, 60 k-points): 3.3 min on 16 vCPUs (AMD EPYC).", "Our DFT code, r²SCAN single point with band energies (12 atoms, 4×4×4 k-mesh, bands at 4 k-points): 17 s on 4 vCPUs (Intel Xeon 6975P-C).", "Our DFT code, r²SCAN DFPT permittivity and Born charges with their ground state (12 atoms, 3×3×3 k-mesh): 14 min on 4 vCPUs (Intel Xeon 6975P-C).", "Our DFT code, r²SCAN DFPT Γ-point phonons with their ground state (12 atoms, 3×3×3 k-mesh): 40 min on 16 vCPUs (Intel Xeon).", "pydefect, finite-size charge corrections, 13 runs: 2 to 3 s each on 4 vCPUs, summing to 28 s.", "Its runs, timed or not, include those on the perfect crystal, and any on an element, but not those behind its hull of competing phases."]}}